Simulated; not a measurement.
{"formula": "CoMnO4", "space_group": "C2/c", "property": "magnetic ground state among collinear orders", "method": {"name": "r²SCAN+U (U = 2.3 eV on Co and 1.7 eV on Mn)", "program": "dft", "known_error": "On oxides and halides with a U in our tests, it told rightly whether a magnet has a net moment or is an antiferromagnet in 158 of 184, missed measured ordered moments by 0.3 μB on average, and gave an order to 10 of 11 that really have none. Its competing phases and elements may have used any of our builds. Put on one zero, their energies agreed within 0.13 meV per atom in nine of ten, but about one magnetic run in fifty ended in another state."}, "notes": ["The moments are spins alone, and a site's is that within a sphere whose radius is about 0.4 of its atom's shortest bond.", "A label such as O2 counts that element's sites, in the structure's order.", "In our tests on oxides, the gap in r²SCAN with a U missed measured ones by 0.5 eV on average, and was about as often too wide as too narrow.", "With a U, an order of the d orbitals can distort a crystal far more than it really does."], "caution": "Some of these results are doubtful; see the notes after them.", "values": {"magnetic_order": "antiferromagnetic", "kind_of_order_is_decided_in_this_method": true, "net_moment_μB_per_formula_unit": 0.0, "site_moments_μB": {"Co": [1.04, -1.04], "Mn": [2.64, -2.64], "O2": [0.07, -0.07], "O1": [0.03, -0.03]}, "list_of_orders": [{"order": "the ground state's order (spins opposed in none of the Co–Mn pairs at 2.80 Å, half of the Co–Co pairs at 2.81 Å and half of the Co–Mn pairs at 2.83 Å)", "energy_meV_per_magnetic_atom": -4.2}, {"order": "parallel spins", "energy_meV_per_magnetic_atom": 0}, {"order": "spins opposed in none of the Co–Mn pairs at 2.80 Å, all of the Co–Co pairs at 2.81 Å and all of the Co–Mn pairs at 2.83 Å", "energy_meV_per_magnetic_atom": 0.2}, {"order": "spins opposed in all of the Co–Mn pairs at 2.80 Å, half of the Co–Co pairs at 2.81 Å and half of the Co–Mn pairs at 2.83 Å", "energy_meV_per_magnetic_atom": 18.3}]}, "structure": {"cell": {"a": 7.929, "b": 7.902, "c": 5.622, "beta": 133.99}, "sites": [["Co", "4a", 0, 0, 0], ["Mn", "4c", 0.25, 0.25, 0], ["O", "8f", 0.0044, 0.2358, 0.5301], ["O", "8f", 0.2183, 0.0111, 0.9699]], "relaxed_in": "r²SCAN+U (U = 2.3 eV on Co and 1.7 eV on Mn)", "starting_structure": "a calculated one from the Materials Project"}, "ground_state": {"method": "r²SCAN+U", "program": "dft", "energy_above_hull_meV_per_atom": 152}, "notes_on_the_results": {"notes": ["By their coarse meshes of k-points, the list's energies can be several meV off.", "The crystal's relaxation began in space group Imma with 12 atoms in the primitive cell, and didn't keep that symmetry.", "Another structure of this formula, one from the Materials Project in space group Cmmm, lies 48 meV per atom below the crystal.", "Spins are opposed in half of the Co–Co pairs at 2.81 Å and in half of the Co–Mn pairs at 2.83 Å. The spins form (001) layers 2.0 Å apart, two up and two down.", "This is the lowest state found from 21 collinear starts. The list's distances and energies, per Co or Mn atom, are from rougher runs with fewer k-points, on the structure relaxed from parallel spins. With the two compared states relaxed and with the full k-points, this state lies 4.5 meV per Co or Mn atom below parallel spins. The list leaves out further states, from +1.7 up.", "The electrons with a U may settle in several states, and this is the lowest that a search found in this cell. The orbitals with a U have less symmetry than the starting structure, and the atoms were free to follow. A run that starts from free atoms' orbitals, with high parallel spins, ends instead in another insulating state. That lies 3 meV per atom above the lowest state that a search of the orbitals finds, with both on a starting guess that a learned potential had relaxed and DFT hadn't."]}}